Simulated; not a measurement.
{"formula": "K2CrU2Se6", "space_group": "C2/m", "property": "band gap", "method": {"name": "HSE06, without phonons or spin–orbit coupling", "program": "dft", "known_error": "We have no test on such magnets, and in our tests on four magnetic dioxides of actinides HSE06 missed the measured gap by 0.3 eV on average."}, "notes": ["The least direct gap is taken within one spin.", "HSE06 can open a false gap in a magnetic chalcogenide, pnictide or intermetallic compound of V, Cr, Fe, Co or Ni that is really a metal, or make a real gap far too wide: in one of our tests three times the measured one.", "HSE06 with spin–orbit coupling isn't set up here for magnets.", "Spin–orbit coupling, which is left out, splits a partly filled f shell, and may change this gap markedly.", "Coordinates of k are in the reciprocal axes of the conventional cell.", "The remaining notes are on the crystal's structure and ground state.", "A partly filled 5f shell has several states in r²SCAN, and a calculation can end in one that is up to 0.1 eV per atom above the lowest, with another gap and another ranking of the magnetic orders.", "The ground state's moments on uranium are the spins alone, without the orbital moments that spin–orbit coupling brings. The real moments on uranium, and their order, may be quite different, or they may vanish.", "r²SCAN puts the filled 5f levels of uranium too high and the empty ones too low, so the real gap may be much wider than r²SCAN's.", "The ground state's two gaps alone don't show whether spin–orbit coupling has inverted the bands.", "r²SCAN+rVV10 can choose the wrong magnetic order, or give one to a crystal that really has none."], "caution": "The crystal's structure or ground state is in some doubt; see the notes after the results.", "values": {"band_gap_eV": 0.39, "gap_type": "indirect", "valence_top_at": "zone-boundary point k = (0, 1, 0.5)", "conduction_bottom_at": "zone-boundary point k = (0.5, 0.5, −0.5)", "least_direct_gap_eV": 0.56, "least_direct_gap_at": "zone-boundary point k = (0.5, 0.5, −0.5)", "band_gap_with_spin_orbit_eV": null}, "structure": {"cell": {"a": 7.112, "b": 12.001, "c": 8.052, "beta": 107.58}, "sites": [["K", "4g", 0, 0.1726, 0], ["Cr", "2c", 0, 0, 0.5], ["U", "4h", 0, 0.3328, 0.5], ["Se", "4i", 0.2383, 0, 0.3039], ["Se", "8j", 0.2237, 0.1541, 0.7]], "relaxed_in": "r²SCAN+rVV10", "starting_structure": "a calculated one from the Alexandria database"}, "ground_state": {"method": "r²SCAN+rVV10", "program": "dft", "energy_above_hull_meV_per_atom": 59, "band_gap_eV": 0.06, "band_gap_with_spin_orbit_eV": 0.08, "magnetic_order": "ferromagnetic", "kind_of_order_is_decided_in_this_method": false}, "notes_on_the_results": {"notes": ["Both edges belong to the majority spin.", "The remaining notes are on the crystal's structure and ground state.", "The magnetic order is undecided, since the lowest states are too close to rank with confidence."]}, "run_times": {"this_property": ["HSE06 single point with band energies, 3 runs (11 atoms, 3×3×3 k-mesh, spin-polarised): from 21 min (bands at 8 k-points) to 2.4 h (bands at 9 k-points) on 16 vCPUs (Intel Xeon), summing to 3.2 h.", "PBEsol+U single point, 8 runs (11 atoms, 8 k-points, spin-polarised): 22 s to 5.2 min each on 4 vCPUs (Intel Xeon), summing to 12 min.", "PBEsol+U search for the lowest filling of the orbitals (11 atoms, 8 k-points, spin-polarised, light settings): 11 min on 4 vCPUs (Intel Xeon).", "Together these used 52 vCPU-hours."]}}